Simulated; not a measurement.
{"formula": "DyHoCF2", "space_group": "P3m1", "property": "band gap", "method": {"name": "HSE06, without phonons or spin–orbit coupling", "program": "our DFT code", "known_error": "In our tests on six semiconductors with 4f electrons in the core, HSE06's gap was narrower than the measured one, mostly an edge of absorption, by 0.35 eV on average and by up to 0.6."}, "notes": ["Real 4f levels can lie within the gap, and absorb light below it.", "The remaining notes are on the crystal's structure and ground state.", "Dy and Ho are calculated as trivalent, with their 4f electrons held in the core, so those moments and levels are left out. Their PAW files are pslibrary's, regenerated with an added f projector that was set by agreement with VASP."], "values": {"band_gap_eV": 1.9, "gap_type": "indirect", "valence_top_at": "A", "conduction_bottom_at": "M", "least_direct_gap_eV": 2.09, "least_direct_gap_at": "M"}, "structure": {"cell": {"a": 3.645, "c": 6.269}, "sites": [["Dy", "1a", 0, 0, 0], ["Ho", "1b", "1/3", "2/3", 0.4295], ["C", "1c", "2/3", "1/3", 0.2151], ["F", "1a", 0, 0, 0.5995], ["F", "1b", "1/3", "2/3", 0.8241]], "relaxed_in": "r²SCAN", "starting_structure": "a calculated one from the Open Quantum Materials Database"}, "ground_state": {"method": "r²SCAN", "program": "our DFT code", "energy_above_hull_meV_per_atom": 0, "band_gap_eV": 1.4, "magnetic_order_without_4f_moments": "none"}, "run_times": {"this_property": ["Our DFT code, HSE06 single point with band energies (5 atoms, 243 k-points, bands at 3 k-points): 82 s on 16 vCPUs (Intel Xeon)."]}}